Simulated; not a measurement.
{"series": "Wet etching by HF, with 2 further water molecules: MH₂ with two M′H₃ groups, one of which leaves", "what_changes": "the elements M and M′", "about": "These values are gathered from the members' own records, and the series may have further members that aren't given here. A pair of members is compared in the methods that have both. The methods disagree on it if two put it in opposite orders, each by more than any stated margin, and it's otherwise too close to tell if one is within that margin. Signs are counted likewise. A percentage is null where the mean size is within the margin. Agreement between methods doesn't show that they're right.", "quantities": [{"quantity": "the free-energy barrier at 25 °C, in kJ/mol, as the largest rise from the separate reactants, their complex or an intermediate", "methods_and_checks": ["Each cluster is a free molecule, whose name gives the bond that breaks after a dash, or as atoms 1 and 2 of its SMILES, and one step's rate isn't a film's etch rate. The functionals' values are def2-TZVPD single points by PySCF 2.15.1, in SMD water unless another continuum is named, on B3LYP-D4's structures, which a learned potential proposed, and with B3LYP-D4's vibrations. Any CCSD(T) is Psi4 1.11's DLPNO, with MP2's correction to the basis limit and ωB97M-V's solvation. The separate reactants are the cluster alone, and the etchant with its waters, each at 1 mol/L but for water, which is pure. Every method's barrier is along the path whose top is the lowest found by ωB97M-V, though it may start from a minimum beside that path, and every method's highest free energy is on that same path, which needn't be the lowest by the other methods. These calculations missed their check against measurements. ωB97M-V's barriers are 13 kJ/mol (17%) off on average for molecules in water, and order 49 of 53 clearly different pairs rightly, but its differences are about as far off as the measured ones are large. Against films' etch rates it's 27 kJ/mol (30%) off for Si, Ge and their compounds, and 44 (54%) too low for metals' oxides. It orders only 24 of 35 clear pairs of films rightly, and wrongly makes nitride faster than silica in dilute HF, and Ge slower than Si in H₂O₂."], "members": [{"member": "SiH₂(SiH₃)–SiH₃", "note": "Associative.", "ωB97M-V": 120.2, "PBE0-D3(BJ)": 120.3, "r²SCAN-D4": 115.5, "LC-ωPBE-D3(BJ)": 130.9, "CCSD(T)": 139.4, "ωB97M-V in C-PCM": 143.2}, {"member": "SiH₂(GeH₃)–GeH₃", "note": "Associative.", "ωB97M-V": 105.4, "PBE0-D3(BJ)": 107.5, "r²SCAN-D4": 100.3, "LC-ωPBE-D3(BJ)": 118.9, "ωB97M-V in C-PCM": 128.9}, {"member": "GeH₂(SiH₃)–SiH₃", "note": "Direct.", "ωB97M-V": 190.6, "PBE0-D3(BJ)": 187.4, "r²SCAN-D4": 181.9, "LC-ωPBE-D3(BJ)": 199.3, "CCSD(T)": 212.5, "ωB97M-V in C-PCM": 210.2}, {"member": "GeH₂(GeH₃)–GeH₃", "note": "Direct.", "ωB97M-V": 173.1, "PBE0-D3(BJ)": 171.3, "r²SCAN-D4": 164.3, "LC-ωPBE-D3(BJ)": 184.3, "ωB97M-V in C-PCM": 199.7}], "agreement": {"margin": 4.0, "all methods": {"on_each_member's_sign": {"agree": 4, "disagree": 0}, "on_each_pair's_order": {"agree": 6, "disagree": 0}}, "PBE0-D3(BJ) against ωB97M-V": {"on_each_member's_sign": {"agree": 4, "disagree": 0}, "on_each_pair's_order": {"agree": 6, "disagree": 0}, "mean_difference": -0.7, "mean_absolute_difference_as_percent_of_the_mean_size": 1.2, "mean_absolute_difference_in_changes_between_members_as_percent_of_their_mean_size": 5.8}, "r²SCAN-D4 against ωB97M-V": {"on_each_member's_sign": {"agree": 4, "disagree": 0}, "on_each_pair's_order": {"agree": 6, "disagree": 0}, "mean_difference": -6.82, "mean_absolute_difference_as_percent_of_the_mean_size": 4.6, "mean_absolute_difference_in_changes_between_members_as_percent_of_their_mean_size": 5.2}, "LC-ωPBE-D3(BJ) against ωB97M-V": {"on_each_member's_sign": {"agree": 4, "disagree": 0}, "on_each_pair's_order": {"agree": 6, "disagree": 0}, "mean_difference": 11.0, "mean_absolute_difference_as_percent_of_the_mean_size": 7.5, "mean_absolute_difference_in_changes_between_members_as_percent_of_their_mean_size": 4.8}, "ωB97M-V in C-PCM against ωB97M-V": {"on_each_member's_sign": {"agree": 4, "disagree": 0}, "on_each_pair's_order": {"agree": 6, "disagree": 0}, "mean_difference": 23.2, "mean_absolute_difference_as_percent_of_the_mean_size": 15.7, "mean_absolute_difference_in_changes_between_members_as_percent_of_their_mean_size": 7.0}, "CCSD(T) against ωB97M-V": {"on_each_member's_sign": {"agree": 2, "disagree": 0}, "on_each_pair's_order": {"agree": 1, "disagree": 0}, "mean_difference": 20.6, "mean_absolute_difference_as_percent_of_the_mean_size": 13.2, "mean_absolute_difference_in_changes_between_members_as_percent_of_their_mean_size": 3.8}}}, {"quantity": "the path's highest free energy above the separate reactants at 25 °C, in kJ/mol", "methods_and_checks": ["Each cluster is a free molecule, whose name gives the bond that breaks after a dash, or as atoms 1 and 2 of its SMILES, and one step's rate isn't a film's etch rate. The functionals' values are def2-TZVPD single points by PySCF 2.15.1, in SMD water unless another continuum is named, on B3LYP-D4's structures, which a learned potential proposed, and with B3LYP-D4's vibrations. Any CCSD(T) is Psi4 1.11's DLPNO, with MP2's correction to the basis limit and ωB97M-V's solvation. The separate reactants are the cluster alone, and the etchant with its waters, each at 1 mol/L but for water, which is pure. Every method's barrier is along the path whose top is the lowest found by ωB97M-V, though it may start from a minimum beside that path, and every method's highest free energy is on that same path, which needn't be the lowest by the other methods. These calculations missed their check against measurements. ωB97M-V's barriers are 13 kJ/mol (17%) off on average for molecules in water, and order 49 of 53 clearly different pairs rightly, but its differences are about as far off as the measured ones are large. Against films' etch rates it's 27 kJ/mol (30%) off for Si, Ge and their compounds, and 44 (54%) too low for metals' oxides. It orders only 24 of 35 clear pairs of films rightly, and wrongly makes nitride faster than silica in dilute HF, and Ge slower than Si in H₂O₂."], "members": [{"member": "SiH₂(SiH₃)–SiH₃", "ωB97M-V": 120.2, "PBE0-D3(BJ)": 120.3, "r²SCAN-D4": 115.5, "LC-ωPBE-D3(BJ)": 130.9, "CCSD(T)": 139.4, "ωB97M-V in C-PCM": 143.2}, {"member": "SiH₂(GeH₃)–GeH₃", "ωB97M-V": 105.4, "PBE0-D3(BJ)": 107.5, "r²SCAN-D4": 100.3, "LC-ωPBE-D3(BJ)": 118.9, "ωB97M-V in C-PCM": 128.9}, {"member": "GeH₂(SiH₃)–SiH₃", "ωB97M-V": 190.6, "PBE0-D3(BJ)": 187.4, "r²SCAN-D4": 181.9, "LC-ωPBE-D3(BJ)": 199.3, "CCSD(T)": 212.5, "ωB97M-V in C-PCM": 210.2}, {"member": "GeH₂(GeH₃)–GeH₃", "ωB97M-V": 173.1, "PBE0-D3(BJ)": 171.3, "r²SCAN-D4": 164.3, "LC-ωPBE-D3(BJ)": 184.3, "ωB97M-V in C-PCM": 199.7}], "agreement": {"margin": 4.0, "all methods": {"on_each_member's_sign": {"agree": 4, "disagree": 0}, "on_each_pair's_order": {"agree": 6, "disagree": 0}}, "PBE0-D3(BJ) against ωB97M-V": {"on_each_member's_sign": {"agree": 4, "disagree": 0}, "on_each_pair's_order": {"agree": 6, "disagree": 0}, "mean_difference": -0.7, "mean_absolute_difference_as_percent_of_the_mean_size": 1.2, "mean_absolute_difference_in_changes_between_members_as_percent_of_their_mean_size": 5.8}, "r²SCAN-D4 against ωB97M-V": {"on_each_member's_sign": {"agree": 4, "disagree": 0}, "on_each_pair's_order": {"agree": 6, "disagree": 0}, "mean_difference": -6.82, "mean_absolute_difference_as_percent_of_the_mean_size": 4.6, "mean_absolute_difference_in_changes_between_members_as_percent_of_their_mean_size": 5.2}, "LC-ωPBE-D3(BJ) against ωB97M-V": {"on_each_member's_sign": {"agree": 4, "disagree": 0}, "on_each_pair's_order": {"agree": 6, "disagree": 0}, "mean_difference": 11.0, "mean_absolute_difference_as_percent_of_the_mean_size": 7.5, "mean_absolute_difference_in_changes_between_members_as_percent_of_their_mean_size": 4.8}, "ωB97M-V in C-PCM against ωB97M-V": {"on_each_member's_sign": {"agree": 4, "disagree": 0}, "on_each_pair's_order": {"agree": 6, "disagree": 0}, "mean_difference": 23.2, "mean_absolute_difference_as_percent_of_the_mean_size": 15.7, "mean_absolute_difference_in_changes_between_members_as_percent_of_their_mean_size": 7.0}, "CCSD(T) against ωB97M-V": {"on_each_member's_sign": {"agree": 2, "disagree": 0}, "on_each_pair's_order": {"agree": 1, "disagree": 0}, "mean_difference": 20.6, "mean_absolute_difference_as_percent_of_the_mean_size": 13.2, "mean_absolute_difference_in_changes_between_members_as_percent_of_their_mean_size": 3.8}}}, {"quantity": "the free energy of the whole reaction with the neutral reagent, between separate molecules with no explicit water at 25 °C, in kJ/mol", "methods_and_checks": ["Each cluster is a free molecule, whose name gives the bond that breaks after a dash, or as atoms 1 and 2 of its SMILES, and one step's rate isn't a film's etch rate. The functionals' values are def2-TZVPD single points by PySCF 2.15.1, in SMD water unless another continuum is named, on B3LYP-D4's structures, which a learned potential proposed, and with B3LYP-D4's vibrations. Any CCSD(T) is Psi4 1.11's DLPNO, with MP2's correction to the basis limit and ωB97M-V's solvation. The separate reactants are the cluster alone, and the etchant with its waters, each at 1 mol/L but for water, which is pure.", "Against eight measured equilibria, ωB97M-V's net reactions are 28 kJ/mol (109%) too favourable for the four in which HF replaces a borate's OH, and 6 (47%) off on average for the rest.", "Against the NBS tables (Wagman et al., J. Phys. Chem. Ref. Data 11, Suppl. 2, 1982), ωB97M-V in SMD hydrates a lone HF 14 kJ/mol (43%) too weakly, and a water 4 kJ/mol (16%) too strongly, which by itself makes the side with HF too high."], "members": [{"member": "SiH₂(SiH₃)–SiH₃", "ωB97M-V": -104.9, "PBE0-D3(BJ)": -81.4, "r²SCAN-D4": -97.3, "LC-ωPBE-D3(BJ)": -89.7, "CCSD(T)": -98.3, "ωB97M-V in C-PCM": -106.2}, {"member": "SiH₂(GeH₃)–GeH₃", "ωB97M-V": -91.7, "PBE0-D3(BJ)": -72.5, "r²SCAN-D4": -87.4, "LC-ωPBE-D3(BJ)": -81.4, "CCSD(T)": -86.2, "ωB97M-V in C-PCM": -91.9}, {"member": "GeH₂(SiH₃)–SiH₃", "ωB97M-V": -35.2, "PBE0-D3(BJ)": -17.0, "r²SCAN-D4": -30.0, "LC-ωPBE-D3(BJ)": -25.3, "CCSD(T)": -23.0, "ωB97M-V in C-PCM": -32.1}, {"member": "GeH₂(GeH₃)–GeH₃", "ωB97M-V": -25.9, "PBE0-D3(BJ)": -11.1, "r²SCAN-D4": -23.6, "LC-ωPBE-D3(BJ)": -20.6, "CCSD(T)": -14.6, "ωB97M-V in C-PCM": -20.6}], "agreement": {"margin": 4.0, "all methods": {"on_each_member's_sign": {"agree": 4, "disagree": 0}, "on_each_pair's_order": {"agree": 6, "disagree": 0}}, "PBE0-D3(BJ) against ωB97M-V": {"on_each_member's_sign": {"agree": 4, "disagree": 0}, "on_each_pair's_order": {"agree": 6, "disagree": 0}, "mean_difference": 18.9, "mean_absolute_difference_as_percent_of_the_mean_size": 29.4, "mean_absolute_difference_in_changes_between_members_as_percent_of_their_mean_size": 9.2}, "r²SCAN-D4 against ωB97M-V": {"on_each_member's_sign": {"agree": 4, "disagree": 0}, "on_each_pair's_order": {"agree": 6, "disagree": 0}, "mean_difference": 4.85, "mean_absolute_difference_as_percent_of_the_mean_size": 7.5, "mean_absolute_difference_in_changes_between_members_as_percent_of_their_mean_size": 5.7}, "LC-ωPBE-D3(BJ) against ωB97M-V": {"on_each_member's_sign": {"agree": 4, "disagree": 0}, "on_each_pair's_order": {"agree": 6, "disagree": 0}, "mean_difference": 10.2, "mean_absolute_difference_as_percent_of_the_mean_size": 15.8, "mean_absolute_difference_in_changes_between_members_as_percent_of_their_mean_size": 10.3}, "CCSD(T) against ωB97M-V": {"on_each_member's_sign": {"agree": 4, "disagree": 0}, "on_each_pair's_order": {"agree": 6, "disagree": 0}, "mean_difference": 8.9, "mean_absolute_difference_as_percent_of_the_mean_size": 13.8, "mean_absolute_difference_in_changes_between_members_as_percent_of_their_mean_size": 8.4}, "ωB97M-V in C-PCM against ωB97M-V": {"on_each_member's_sign": {"agree": 4, "disagree": 0}, "on_each_pair's_order": {"agree": 6, "disagree": 0}, "mean_difference": 1.72, "mean_absolute_difference_as_percent_of_the_mean_size": 3.8, "mean_absolute_difference_in_changes_between_members_as_percent_of_their_mean_size": 7.9}}}]}